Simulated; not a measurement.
{"formula": "Tl2CaCl3F", "space_group": "Immm", "property": "effective masses", "method": {"name": "r²SCAN+rVV10 without spin–orbit coupling or phonons, as the bare bands' conductivity masses, averaged over each edge's carriers at 300 K", "program": "The DFT code and BoltzTraP2 26.3.1", "known_error": "Without spin–orbit coupling, masses in compounds of Tl, Pb, Bi, Po or At can be far off, and in our tests on two lead chalcogenides were about four times the measured ones or more."}, "notes": ["A carrier's mass is the harmonic mean over directions.", "The distance to the next band is the least at one k-point, among the states within 0.1 eV of the edge.", "Spin–orbit coupling on its heavy atoms can change the masses markedly.", "Coordinates of k are in the reciprocal axes of the conventional cell.", "The remaining notes are on the crystal's structure and ground state.", "Without spin–orbit coupling, the gap in r²SCAN+rVV10 of a halide of Tl or Pb is typically about 10% too narrow.", "With spin–orbit coupling a gap in r²SCAN+rVV10 is usually too narrow, so it needn't be nearer the real one than the gap without."], "structure": {"cell": {"a": 4.298, "b": 5.302, "c": 16.661}, "sites": [["Tl", "4i", 0, 0, 0.3507], ["Ca", "2a", 0, 0, 0], ["Cl", "2d", 0.5, 0, 0.5], ["Cl", "4i", 0, 0, 0.1662], ["F", "2b", 0, 0.5, 0.5]], "relaxed_in": "r²SCAN+rVV10", "starting_structure": "a calculated one from the Alexandria database"}, "values": {"electron_mass_mₑ": 0.52, "electron_masses_by_direction_mₑ": {"along a": 0.29, "along b": 0.44, "along c": 41}, "electron_density_of_states_mass_mₑ": 1.3, "effective_density_of_conduction_states_at_300_K_per_cm3": 3.7e+19, "conduction_bottom_at": "zone-boundary point k = (0.5, 0, 0.5)", "distance_to_the_next_conduction_band_eV": 0.68, "hole_mass_mₑ": 0.88, "hole_masses_by_direction_mₑ": {"along b": 0.64, "along a": 0.66, "along c": 2.9}, "hole_density_of_states_mass_mₑ": 1.5, "effective_density_of_valence_states_at_300_K_per_cm3": 4.6e+19, "valence_top_at": "near k = (0, 0.51, 0)", "distance_to_the_next_valence_band_eV": 0.13}, "ground_state": {"method": "r²SCAN+rVV10", "program": "dft", "energy_above_hull_meV_per_atom": 82, "magnetic_order": "none"}, "run_times": {"this_property": ["r²SCAN+rVV10 single point with band energies, 2 runs (7 atoms, 64 k-points): 7 s (bands at 1 k-point) and 12 s (bands at 59 k-points) on 4 vCPUs (Intel Xeon).", "r²SCAN+rVV10 single point with band energies, 5 runs (7 atoms, 64 k-points): from 8 s to 16 s (both of those: bands at 254 k-points) on 16 vCPUs (Intel Xeon), summing to 65 s.", "BoltzTraP2, band interpolation and Boltzmann transport (7 atoms, 3 bands, 758 irreducible k-points): 29 s on 4 vCPUs (AMD EPYC).", "Together these used 21 vCPU-minutes."]}}